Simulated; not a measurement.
{"formula": "V3Ru3Pt2", "space_group": "Pmmm", "property": "Bader charges", "method": {"name": "r²SCAN, with Bader's analysis of the density", "program": "our DFT code", "known_error": "In our tests on over 100 crystals, our DFT code's and VASP's mean charges of an element differed by 0.01 e in the median, and by about 0.3 e at most, in perchlorates, where our DFT code's match a calculation with all the electrons."}, "notes": ["Sites are numbered by element in the order of the structure's list, and are given only where an element's atoms differ by 0.05 e or more.", "A Bader charge is not an oxidation state: in a salt it's usually smaller, and in an alloy it also counts how the atoms share the space.", "Our own script averages the atoms' charges, and gives any maximum of the density on a bond between two like atoms of a non-metal or metalloid to those atoms.", "Electrons between the atoms, as in an electride, count as an atom's unless the density has a maximum there.", "The values leave out spin–orbit coupling.", "The remaining notes are on the crystal's structure and ground state.", "r²SCAN can give a metal moments that are too large, or that the real one lacks, and can choose the wrong order."], "structure": {"cell": {"a": 3.716, "b": 3.846, "c": 7.756}, "sites": [["V", "1a", 0, 0, 0], ["V", "2r", 0, 0.5, 0.2661], ["Ru", "1c", 0, 0, 0.5], ["Ru", "1f", 0.5, 0.5, 0], ["Ru", "1h", 0.5, 0.5, 0.5], ["Pt", "2s", 0.5, 0, 0.2488]], "relaxed_in": "r²SCAN", "starting_structure": "a calculated one from the Alexandria database"}, "values": {"mean_charges_e": {"V": 1.19, "Ru": -0.37, "Pt": -1.24}, "charges_of_unlike_sites_e": {"V1": 1.15, "V2": 1.21, "Ru1": -0.2, "Ru2": -0.64, "Ru3": -0.26}, "mean_basin_volumes_Å3": {"V": 9.5, "Ru": 15.2, "Pt": 18.4}}, "ground_state": {"method": "r²SCAN", "program": "our DFT code", "energy_above_hull_meV_per_atom": 46, "magnetic_order": "ferromagnetic"}, "run_times": {"this_property": ["Our DFT code, r²SCAN single point with Bader charges (8 atoms, 800 k-points, spin-polarised): 47 s on 16 vCPUs (AMD EPYC)."]}}